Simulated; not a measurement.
{"film": "amorphous TiSi₂O₆", "gas": "Xe", "method": "Plane-wave PAW DFT in VASP 6.6.1, at Γ, in fixed periodic cells with one neutral molecule or atom of the gas. The learned potential PET-MAD-S 1.6, with D3, proposed the sites and paths, and chose the optimiser's steps. Any structure here was then relaxed on r²SCAN+rVV10's own forces, with a cutoff of 400 eV and VASP's standard PAW datasets for most non-metals. Those settings also gave the vibrations, and leave multiple bonds such as N₂'s about 1% too long. Energies are single points at those structures, with more accurate datasets and a cutoff of 600 eV, in r²SCAN+rVV10, rev-vdW-DF2, PBE0-D3(BJ) and r²SCAN. The last lacks long-range dispersion, and any of them may prefer another site or path than the first's. Spin is assumed to be absent. Energies have no zero-point or thermal term, unless they say so.", "cells": "The film is modelled by 5 periodic cells, with no surface, which were chosen from 8 for a low energy and a wide gap. They were quenched from the melt, with springs to keep hot anions from pairing: 3 by the learned potential NEP89, under 1 GPa, at a median of about 10 K/ps and 2 by the learned potential PET-MAD-S 1.6 at a median of about 300 K/ps. The learned potential PET-MAD-S 1.6 then annealed each briefly and kept whichever of 210 or more local disturbances lowered it, and r²SCAN+rVV10 relaxed it to zero stress. This case tried 5 of them, with their atoms relaxed again in VASP.", "check_against_measurements": "This case has no verdict of its own. r²SCAN+rVV10's medians, with zero-point energy, were compared with measurements by marks that were set beforehand. Plain, melt-quenched amorphous SiO₂ passes, against silica glass. For He, Ne, H₂, O₂, Ar and N₂ the barriers to diffusion are off by 0.11 eV (14%) on average, and the permeabilities, at 200 to 1,000 °C, by a factor of 5. With Kr too, the permeabilities' activation energies are off by 0.16 eV (19%). Ar's barriers are too high, and O₂'s and N₂'s too low. SiO₂ of ordinary density that was built by bond switching is too open: its permeabilities are about 30 times too high, and their activation energies just miss their mark of 25%. A looser set of four barriers to diffusion, whose real films may differ from these cells, is off by 44%, and misses its mark of 35%. He's in amorphous ZrSiO₄ is within 1%, and water's is too low by under 10% in SiO₂ and by about a quarter in porous SiCOH, but H₂'s in hydrogenated carbon is six times too high. Against membranes that probably have pores or defects, with no mark, the activation energies of He and H₂ in SiC:H are six to eight times too high, and in the most methylated SiCOH, He's is about 20% too high and CO₂'s a third of the measured one. So a deposited film may pass a gas far more easily than these cells do.", "known_errors": "These are of the barrier to permeation in r²SCAN+rVV10, with percentages of the values' mean size. A case's cells scatter by 0.42 eV (37%) on average, as a standard deviation, so a median of five is itself rough. In cells of 22 films, nearly all of light elements, eight k-points or single points in a second code (our DFT code) each moved it by under 0.01 eV (under 1%) on average. Relaxing at the final settings moved it by 0.02 eV (1%), mostly through one cell that fell by a fifth. In the learned potential, eight copies of the cell with one molecule lowered it by 0.04 eV (3%) on average, and by up to 0.12 eV, in the 20 that converged. A harder search from another seed gave the same value, to 0.03 eV, in 24 of 28 cells, a lower one in two, a higher one in one, and no path in one. ", "film_alone": {"atoms_in_a_cell": {"O": 72, "Si": 24, "Ti": 12}, "density_g_per_cm3": 2.49, "median_gap_at_Γ_eV": {"r²SCAN+rVV10": 3.71, "rev-vdW-DF2": 3.31, "PBE0-D3(BJ)": 5.78, "r²SCAN": 3.71}}, "definitions": "A cell's path is the lowest that was found on which the gas can go on without end, in any one direction, through the periodic film. A window is a narrow place between two voids, and a top is a maximum of the energy along a path. The barrier to permeation is the highest top's energy minus the free gas's, and is negative where the whole path lies below that. The barrier to diffusion is that top's energy minus the cell's lowest site's, for a gas that has come to equilibrium among the sites. The gas has to stay whole, with no new covalent bond, though it may bind to a metal's ion, and H₂O, NH₃, HF and H₂ to any cation. Nothing here includes pinholes, cracks, grain boundaries, pores wider than a cell or transport after a reaction, any of which can carry far more in a real film. The potential searched the windows, dropping any hop in which the gas reacts, and it alone shows that a path joins up. DFT converged those of its tops that could be the highest, and their rivals, and then relaxed to both sides of the highest. A ring is a loop of the film's bonds at that top. The gas is followed in straight lines from the top to the minima on both sides, and may cross the smallest ring well before or after the top, which counts only if that ring is still whole. A larger ring is also named if one was found around the gas at the top. A top's lowest vibration is taken for the one along the path, and is left out. The gas's vibrations are harmonic, with the film held. One whose force constant is negative or under 0.05 eV/Å² is listed as soft, and is raised to that wherever it's used. The film's strain energy is that of its atoms as they stand, with the gas taken away, minus the relaxed film's. Two of the film's atoms count as bonded up to 0.33 Å beyond their covalent radii's sum, but not a metal to a metal, Si or Ge, nor two cations that only share an edge. A bond is listed as broken or made only if their distance also changes by more than 0.5 Å.", "cells_with_a_value": 5, "median_barrier_to_permeation_eV": {"r²SCAN+rVV10": 2.71, "rev-vdW-DF2": 2.71, "PBE0-D3(BJ)": 2.67, "r²SCAN": 3.13}, "methods_with_dispersion_agree_on_that": {"on_the_sign": true, "spread_eV": 0.04, "as_a_percent_of_r²SCAN+rVV10's": 1}, "median_barrier_to_diffusion_eV": {"r²SCAN+rVV10": 2.93, "rev-vdW-DF2": 2.85, "PBE0-D3(BJ)": 2.91, "r²SCAN": 2.95}, "r²SCAN+rVV10's_medians_with_the_gas's_zero-point_energy_eV": {"permeation": 2.73, "diffusion": 2.94}, "rough_permeability": {"about": "By transition-state theory at each cell's highest top alone: (kT/h) × (q_top/q_gas) × exp(−E/kT) × L²/(3V) ÷ RT. E is the barrier to permeation with no zero-point energy, L the path's repeat and V the cell's volume. q_top is the partition function of the gas's vibrations there, less the lowest, and q_gas the free ideal gas's in a unit volume, both from the bottoms of their wells. Every method takes r²SCAN+rVV10's vibrations. For a dilute gas, the flux through a film is this times the difference in pressure, divided by the thickness. It leaves out other paths and tops, tunnelling, the film's own motion and any change in the film on heating. It's therefore uncertain by a power of ten at best, and by many where the barrier is high, the film is cold or the cells differ.", "median_log10_of_mol_per_m_s_Pa": {"25 °C": {"r²SCAN+rVV10": -60.7, "rev-vdW-DF2": -60.6, "PBE0-D3(BJ)": -60.2, "r²SCAN": -67.8}, "200 °C": {"r²SCAN+rVV10": -43.6, "rev-vdW-DF2": -43.6, "PBE0-D3(BJ)": -43.4, "r²SCAN": -48.1}, "400 °C": {"r²SCAN+rVV10": -35.0, "rev-vdW-DF2": -34.9, "PBE0-D3(BJ)": -34.8, "r²SCAN": -38.1}, "900 °C": {"r²SCAN+rVV10": -26.2, "rev-vdW-DF2": -26.2, "PBE0-D3(BJ)": -26.2, "r²SCAN": -28.0}}, "r²SCAN+rVV10's_in_each_cell": {"25 °C": [-69.4, -52.8, -64.0, -60.7, -58.8], "200 °C": [-49.2, -38.6, -45.7, -43.6, -42.5], "400 °C": [-38.9, -31.4, -36.4, -35.0, -34.2], "900 °C": [-28.6, -24.1, -27.1, -26.2, -25.8]}}, "by_cell": {"cell 1": {"search": "The potential tried 74 windows and relaxed 27 hops among 22 sites, in 18,584 force calls. The path repeats after 11.4 Å. DFT was run at 1 of its 5 tops, and at 3 of rival paths.", "highest_top": {"energy_above_the_free_gas_eV": {"r²SCAN+rVV10": 3.21, "rev-vdW-DF2": 3.13, "PBE0-D3(BJ)": 3.2, "r²SCAN": 3.65}, "r²SCAN+rVV10": {"it_is": "a converged saddle", "zero-point_energy_above_the_free_gas's_eV": 0.02, "gas's_wavenumbers_per_cm": [140, 180], "nearest_contacts_Å": "Xe···O 2.79, Xe···O 2.82, Xe···O 2.85, Xe···O 2.89, Xe···O 2.96, Xe···Si 2.97", "gas's_Bader_charge": 0.06, "from_its_centre_to_the_untouched_film's_nearest_atom_Å": 1.86, "film's_largest_move_Å": "O 1.01", "film's_strain_energy_eV": 1.23, "film's_bonds_changed": "none", "film's_atoms_within_4_Å_of_that_centre": "O 2.77 0.08 0.34; O -1.98 2.01 -0.16; O 1.65 -2.26 0.53; O -0.85 -2.43 -1.31; O 0.44 2.70 1.14; Si -2.46 0.99 -1.34; O -2.83 -0.53 -0.88; O -1.37 0.87 -2.56; O 1.83 0.14 2.46; Si 2.45 -1.22 1.57; Ti 2.03 1.87 1.55; Si -2.40 -2.09 -0.81; Si -1.01 3.15 0.51; Ti 0.58 -3.29 -0.53; O -2.47 -2.60 0.73; O 1.68 2.78 -1.91; O -0.68 -1.05 3.79"}}, "barrier_to_diffusion_eV": {"r²SCAN+rVV10": 3.41, "rev-vdW-DF2": 3.24, "PBE0-D3(BJ)": 3.44, "r²SCAN": 3.46}, "the_step_across_that_top_in_r²SCAN+rVV10": {"gas's_move_Å": 6.4, "film's_largest_move_Å": 0.8, "smallest_ring_found_that_the_gas_passes_through": "Ti₂Si₄O₆", "top_above_the_minima_on_its_two_sides,_at_the_relaxations'_settings_eV": [3.41, 1.51]}}, "cell 2": {"search": "The potential tried 74 windows and relaxed 29 hops among 19 sites, in 20,523 force calls. The path repeats after 12.0 Å. DFT was run at 1 of its 5 tops, and at 5 of rival paths.", "highest_top": {"energy_above_the_free_gas_eV": {"r²SCAN+rVV10": 2.25, "rev-vdW-DF2": 2.17, "PBE0-D3(BJ)": 2.27, "r²SCAN": 2.63}, "r²SCAN+rVV10": {"it_is": "a converged saddle", "zero-point_energy_above_the_free_gas's_eV": 0.01, "gas's_wavenumbers_per_cm": [70, 150], "nearest_contacts_Å": "Xe···Ti 2.81, Xe···O 2.85, Xe···O 2.89, Xe···O 3.04, Xe···O 3.11, Xe···O 3.12", "gas's_Bader_charge": 0.1, "from_its_centre_to_the_untouched_film's_nearest_atom_Å": 1.66, "film's_largest_move_Å": "O 1.58", "film's_strain_energy_eV": 1.77, "film's_bonds_changed": "none", "film's_atoms_within_4_Å_of_that_centre": "Ti -0.14 2.79 -0.37; O -0.79 1.94 -1.94; O 2.00 -1.62 1.31; O -0.22 2.64 1.48; O 1.11 -2.83 -0.67; O -2.77 -1.44 0.05; Si 1.02 -2.88 0.94; O -0.52 -2.84 1.41; O 1.52 3.20 -0.98; O -3.28 0.49 -1.69; Ti -2.34 -2.70 1.27; Si -3.79 -0.26 -0.35; Si 0.48 -3.25 -2.08; O -3.75 0.79 0.90; Ti -2.34 1.66 -2.72; O -1.12 -3.27 -2.01"}}, "barrier_to_diffusion_eV": {"r²SCAN+rVV10": 2.5, "rev-vdW-DF2": 2.32, "PBE0-D3(BJ)": 2.56, "r²SCAN": 2.51}, "the_step_across_that_top_in_r²SCAN+rVV10": {"gas's_move_Å": 5.2, "film's_largest_move_Å": 1.6, "smallest_ring_found_that_the_gas_passes_through": "Ti₄Si₃O₇", "larger_ring_found_around_the_gas_at_the_top": "Ti₃Si₆O₉", "top_above_the_minima_on_its_two_sides,_at_the_relaxations'_settings_eV": [0.94, 1.0]}}, "cell 3": {"search": "The potential tried 74 windows and relaxed 48 hops among 27 sites, in 25,386 force calls. The path repeats after 11.3 Å. DFT was run at 2 of its 4 tops, and at 4 of rival paths.", "highest_top": {"energy_above_the_free_gas_eV": {"r²SCAN+rVV10": 2.9, "rev-vdW-DF2": 2.97, "PBE0-D3(BJ)": 2.9, "r²SCAN": 3.35}, "r²SCAN+rVV10": {"it_is": "a converged saddle", "zero-point_energy_above_the_free_gas's_eV": 0.02, "gas's_wavenumbers_per_cm": [100, 160], "nearest_contacts_Å": "Xe···O 2.76, Xe···Ti 2.83, Xe···O 2.83, Xe···O 2.98, Xe···O 3.00, Xe···O 3.08", "gas's_Bader_charge": 0.14, "from_its_centre_to_the_untouched_film's_nearest_atom_Å": 1.49, "film's_largest_move_Å": "O 1.47", "film's_strain_energy_eV": 2.11, "film's_bonds_changed": {"broken": {"Ti–O": 1}, "made": {"Ti–O": 1}}, "film's_atoms_within_4_Å_of_that_centre": "O -2.61 0.90 -0.09; Ti 1.53 -0.28 2.37; O 2.68 -0.39 0.85; O -1.95 -0.93 -2.05; O 2.13 -0.77 -1.97; O -0.19 -0.59 3.01; Si -3.02 -0.43 -0.92; O 1.42 1.63 2.40; Si 3.14 -0.50 -0.72; O 0.37 -2.84 -1.77; O -3.09 -1.62 0.20; O -1.61 2.39 2.03; O 1.87 3.03 0.21; Si -2.89 1.83 1.20; O -0.40 1.67 -3.28; Si 1.67 3.10 1.81; O 1.98 -2.03 2.78; O 3.73 0.98 -1.07"}}, "barrier_to_diffusion_eV": {"r²SCAN+rVV10": 2.42, "rev-vdW-DF2": 2.39, "PBE0-D3(BJ)": 2.44, "r²SCAN": 2.44}, "the_step_across_that_top_in_r²SCAN+rVV10": {"gas's_move_Å": 6.7, "film's_largest_move_Å": 0.7, "smallest_ring_found_that_the_gas_passes_through": "Ti₄Si₄O₈", "top_above_the_minima_on_its_two_sides,_at_the_relaxations'_settings_eV": [1.94, 2.2]}}, "cell 4": {"search": "The potential tried 73 windows and relaxed 23 hops among 17 sites, in 17,113 force calls. The path repeats after 11.6 Å. DFT was run at 2 of its 4 tops, and at 2 of rival paths.", "highest_top": {"energy_above_the_free_gas_eV": {"r²SCAN+rVV10": 2.71, "rev-vdW-DF2": 2.71, "PBE0-D3(BJ)": 2.67, "r²SCAN": 3.13}, "r²SCAN+rVV10": {"it_is": "a converged saddle", "zero-point_energy_above_the_free_gas's_eV": 0.02, "gas's_wavenumbers_per_cm": [90, 150], "nearest_contacts_Å": "Xe···O 2.91, Xe···O 2.91, Xe···O 3.00, Xe···O 3.05, Xe···O 3.07, Xe···Si 3.17", "gas's_Bader_charge": 0.07, "from_its_centre_to_the_untouched_film's_nearest_atom_Å": 1.75, "film's_largest_move_Å": "O 1.31", "film's_strain_energy_eV": 1.89, "film's_bonds_changed": {"broken": {"Ti–O": 1}, "made": {"Ti–O": 1}}, "film's_atoms_within_4_Å_of_that_centre": "O 0.20 2.33 -1.74; O -2.14 -1.91 0.51; O 1.95 2.23 0.46; O 2.91 -0.86 0.28; O 0.45 -2.87 1.00; Si -0.96 -3.02 0.19; O -2.96 0.67 0.96; Si 1.70 2.44 -1.13; Ti 3.04 0.79 0.98; Si -3.22 -0.76 0.25; O -0.57 -3.02 -1.38; O 2.58 1.27 -1.82; O -1.40 2.80 1.46; O -3.24 -0.38 -1.41; Si -2.63 1.89 1.99; O 2.37 -2.92 -1.19"}}, "barrier_to_diffusion_eV": {"r²SCAN+rVV10": 2.96, "rev-vdW-DF2": 2.85, "PBE0-D3(BJ)": 2.93, "r²SCAN": 2.99}, "the_step_across_that_top_in_r²SCAN+rVV10": {"gas's_move_Å": 5.7, "film's_largest_move_Å": 0.9, "smallest_ring_found_that_the_gas_passes_through": "Ti₃Si₄O₇", "larger_ring_found_around_the_gas_at_the_top": "Ti₄Si₄O₈", "top_above_the_minima_on_its_two_sides,_at_the_relaxations'_settings_eV": [2.13, 1.2]}}, "cell 5": {"search": "The potential tried 72 windows and relaxed 13 hops among 21 sites, in 11,897 force calls. The path repeats after 11.9 Å. DFT was run at 2 of its 5 tops, and at 1 of rival paths.", "highest_top": {"energy_above_the_free_gas_eV": {"r²SCAN+rVV10": 2.59, "rev-vdW-DF2": 2.57, "PBE0-D3(BJ)": 2.67, "r²SCAN": 3.02}, "r²SCAN+rVV10": {"it_is": "a converged saddle", "zero-point_energy_above_the_free_gas's_eV": 0.02, "gas's_wavenumbers_per_cm": [120, 170], "nearest_contacts_Å": "Xe···Ti 2.74, Xe···O 2.74, Xe···O 2.85, Xe···O 2.88, Xe···O 2.91, Xe···Si 3.15", "gas's_Bader_charge": 0.14, "from_its_centre_to_the_untouched_film's_nearest_atom_Å": 1.53, "film's_largest_move_Å": "O 1.48", "film's_strain_energy_eV": 1.91, "film's_bonds_changed": {"made": {"Ti–O": 1}}, "film's_atoms_within_4_Å_of_that_centre": "Ti -2.66 0.63 0.15; O 2.29 -1.31 0.77; O 0.29 2.49 -1.34; O -0.15 -2.26 1.78; O -2.17 1.25 -1.48; Si -0.93 1.97 -2.27; O -2.36 -0.55 2.05; Si 1.46 -2.09 1.94; O -0.30 0.81 -3.22; O 2.91 0.47 -1.65; Ti 3.47 -0.20 -0.08; Si -1.49 -1.89 2.63; O -0.24 1.37 3.39; O -0.23 3.32 1.56; O -2.28 -2.74 -1.02; O 1.59 -1.18 3.29; O -3.89 -0.59 -0.24; O -3.19 2.20 0.73; Ti 0.26 3.94 -0.24"}}, "barrier_to_diffusion_eV": {"r²SCAN+rVV10": 2.93, "rev-vdW-DF2": 2.85, "PBE0-D3(BJ)": 2.91, "r²SCAN": 2.95}, "the_step_across_that_top_in_r²SCAN+rVV10": {"gas's_move_Å": 4.4, "film's_largest_move_Å": 1.0, "smallest_ring_found_that_the_gas_passes_through": "Ti₂Si₅O₇", "top_above_the_minima_on_its_two_sides,_at_the_relaxations'_settings_eV": [2.75, 0.33]}}}, "notes_on_the_results": {"doubts": ["At cell 3's lowest site, the film has settled 0.09 eV below its first form, even with the gas taken out, so that energy counts from the settled film."]}, "run_times": ["r²SCAN+rVV10 relaxation and vibrations of the free gas, in VASP (1 atoms): 48 s on 16 vCPUs (AMD EPYC).", "single points in r²SCAN+rVV10, then rev-vdW-DF2, then r²SCAN, then PBE0-D3(BJ), in VASP, 17 runs (1 to 109 atoms): 169 to 4,213 s each on 16 vCPUs (AMD EPYC, Intel Xeon).", "r²SCAN+rVV10 relaxation of the film alone, in VASP, 13 runs (108 atoms): 319 to 2,101 s each on 16 vCPUs (AMD EPYC, Intel Xeon).", "the search for sites and paths with the learned potential PET-MAD-S 1.6, 5 runs (109 atoms): 2,215 to 2,715 s each on 16 vCPUs (AMD EPYC, Intel Xeon).", "r²SCAN+rVV10 relaxation of the gas at a site, in VASP, 11 runs (109 atoms): 286 to 677 s each on 16 vCPUs (AMD EPYC, Intel Xeon).", "r²SCAN+rVV10 search for the saddle at a top, in VASP, 23 runs (109 atoms): 572 to 1,304 s each on 16 vCPUs (AMD EPYC, Intel Xeon).", "r²SCAN+rVV10 relaxations from both sides of the highest top, in VASP, 5 runs (109 atoms): 2,415 to 3,973 s each on 16 vCPUs (AMD EPYC, Intel Xeon).", "single points in r²SCAN+rVV10, in VASP, 10 runs (108 atoms): 385 to 1,159 s each on 16 vCPUs (AMD EPYC, Intel Xeon).", "r²SCAN+rVV10 vibrations of the gas in the held film, in VASP, 10 runs (109 atoms): 559 to 1,184 s each on 16 vCPUs (AMD EPYC, Intel Xeon)."]}